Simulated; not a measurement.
{"compound": "In(thd)3", "formula": "C33H57InO6", "g_per_mol": 664.6, "ligands_with_charges_guessed_from_their_bond_lengths": {"thd": "CC(C)(C)C(=O)C=C([O-])C(C)(C)C, bound by 2 O in the start"}, "crystal": "This packing is hypothetical. The start is the measured structure of Sc(thd)3 (at 173 K, Aaron J. Rossini and Robert W. Schurko, 2006, doi:10.1021/ja060477w; COD 4110801), with its Sc replaced by In. A real crystal of the compound, if there is one, may pack or join in another way, which would probably make it less volatile. Some of its sites were disordered, and only one of each was kept. As it's used here, it's in C2/c and is made of molecules, with 4 C33H57InO6 in a primitive cell.", "method": "Plane-wave PAW DFT in VASP 6.6.1, at 520 eV, without spin–orbit coupling. rev-vdW-DF2 relaxed the crystal, with its cell and in its starting symmetry unless a mode at Γ proved clearly unstable, and the free molecule. r²SCAN-D4, r²SCAN+rVV10 and, in all but the dearest crystals, PBE0-D4 are single points on those structures. The compound is taken to stay this crystal and to evaporate whole: melting, other crystal forms, the loss of a ligand and decomposition weren't calculated, so a value doesn't show that it can be sublimed. Each molecule is in a cube that keeps it over 9 Å from its images, with a dipole correction. The crystal's k-mesh is 2×2×1 for its energies, in a primitive cell of 13.2×13.2×23.0 Å, and repeats over at least 10.5 Å for its relaxation. PBE0's exact exchange is cut off at 7 Å in both phases. No larger or smaller molecule was tried in the vapour. Its vibrations weren't calculated, so it has no vapour pressure, and the crystal's stability is untested.", "known_errors": ["In a check against measurements, rev-vdW-DF2 met our marks for enthalpies and temperatures, but missed our mark for changes between like compounds. They're mostly halides, carbonyls, cyclopentadienyls and β-diketonates, with no amide or alkoxide. Some vibrations, single points and gases' shapes were redone after its first scores.", "On 69 measured crystals the enthalpy's mean error was 13% in rev-vdW-DF2, 13% in r²SCAN-D4, 19% in r²SCAN+rVV10 and 11% in PBE0-D4, with biases of +8%, +3%, +17% and +3%. Part of that is the measurements', as two of one compound differ by 13% on average, in the 39 that have several. In rev-vdW-DF2 the change between 92 like pairs was off by 14 kJ/mol (81% of its mean size), with the right sign in 40 of the 53 changes of 10 kJ/mol or more.", "On 29, the kelvins at which a measured pressure is reached were off by 8%, 12%, 8% and 12%, in that order of methods, and the pressures by a mean 1.0, 1.6, 1.0 and 1.7 powers of ten. For the 16 metal-organics, hypothetical packings included, log10 of the calculated pressure over the measured one averaged +1.2, +1.9, +0.1 and +2.4, and 9 M(acac)3's entropies of sublimation were 12 to 20% too high, which r²SCAN+rVV10's high enthalpies offset.", "Hypothetical packings were off by 24% in 25 enthalpies and 15% in 6 temperatures, in rev-vdW-DF2. The worst temperature, ZrBr4's, was off by -44%.", "A second DFT program, our DFT code, repeated 44 early crystals' static energies on the same structures. It differed by a mean 1.5% in r²SCAN+rVV10, but was always lower in rev-vdW-DF2: by 4 to 7% for compounds with carbon, and by up to 18% for halides.", "In small crystals, 680 eV (six tested) or finer grids (five) moved the static energies by 0.6% at most. Another 3 Å on the least vacuum and the mesh's least repeat (eleven) moved them by up to 0.3%, or 2% in SbI3. A larger cell for the vibrations moved six crystals' entropies by up to 1.6%, and their lowest optical modes by up to 7%, but in 39 whose first cell had forces of over 0.04 eV/Å it moved the entropy by up to 6%, and in 17 of those a low mode by 10 to 58%. ", "For a random 30 early molecules of over 35 atoms, a longer search of the gas's shapes, from another seed, gained at most 0.6 kJ/mol (0.3% of the static energy). "], "spin": {"net_unpaired_electrons": "0", "about": "No other spin of the crystal's own molecule was calculated."}, "sublimation": [{"change": "In(thd)3, crystal → In(thd)3, gas", "static_energy_kJ_per_mol": {"rev-vdW-DF2": 158.9, "r²SCAN-D4": 139.8, "r²SCAN+rVV10": 163.9, "PBE0-D4": 133.1, "range": "30.8 kJ/mol, 21% of their mean size"}, "enthalpy_at_298_K_kJ_per_mol_guessed_as_2RT_less": {"rev-vdW-DF2": 153.9, "r²SCAN-D4": 134.8, "r²SCAN+rVV10": 158.9, "PBE0-D4": 128.1, "range": "30.8 kJ/mol, 21% of their mean size"}}], "parts_of_the_first_static_energy_kJ_per_mol": {"parting_the_rigid_molecules_in_rev-vdW-DF2": 163.9, "their_relaxing_in_the_gas_in_rev-vdW-DF2": -5.0, "the_D4_term_of_r²SCAN-D4": 102.4, "the_D4_term_of_PBE0-D4": 158.0}, "in_rev-vdW-DF2": {"mean_bonds_Å": {"relaxed_crystal": {"In–O": 2.156}, "gas": {"In–O": 2.154}}, "crystal": {"density_g_per_cm3": 1.197, "short_contacts_between_molecules_Å": {"C···H": 2.75, "H···H": 2.2, "O···H": 2.54, "In···C": 4.17}, "space_group": "C2/c", "hall_symbol": "-C 2yc", "cell_Å_and_degrees": [19.922, 17.374, 23.117, 90.0, 112.847, 90.0], "fractional_sites": "In 0.5000 0.5628 0.2500; In 0.5000 0.0589 0.2500; O 0.4456 0.6426 0.2888; O 0.5844 0.5666 0.3432; O 0.9401 0.9715 0.2717; O 0.4229 0.0665 0.2945; O 0.5613 0.1381 0.3227; O 0.4360 0.9676 0.1913; C 0.5075 0.6043 0.3959; C 0.0000 0.8620 0.2500; C 0.4505 0.6395 0.3461; C 0.5706 0.5713 0.3930; C 0.9471 0.8983 0.2669; C 0.3913 0.7663 0.3415; C 0.8161 0.1457 0.3119; C 0.3931 0.6742 0.4249; C 0.7032 0.5738 0.4607; C 0.6324 0.4498 0.4372; C 0.6159 0.5458 0.5119; C 0.8959 0.8737 0.3478; C 0.8995 0.7637 0.2791; C 0.8146 0.8744 0.2329; C 0.3884 0.6806 0.3573; C 0.6298 0.5362 0.4516; C 0.8903 0.8510 0.2816; C 0.5094 0.1015 0.3961; C 0.5000 0.8579 0.2500; C 0.4414 0.0740 0.3541; C 0.5650 0.1312 0.3794; C 0.4438 0.8944 0.2001; C 0.8090 0.5804 0.3345; C 0.8988 0.5699 0.4457; C 0.3805 0.9586 0.3715; C 0.1326 0.7511 0.4229; C 0.6471 0.1400 0.4965; C 0.6996 0.1317 0.4143; C 0.3103 0.8731 0.1494; C 0.3920 0.7604 0.1576; C 0.3881 0.8693 0.0856; C 0.8831 0.5471 0.3777; C 0.6358 0.1627 0.4293; C 0.3843 0.8477 0.1490; H 0.5036 0.6047 0.4414; H 0.0000 0.7994 0.2500; H 0.4426 0.7931 0.3732; H 0.3458 0.7970 0.3471; H 0.3872 0.7741 0.2930; H 0.7698 0.1774 0.3150; H 0.8113 0.0847 0.3231; H 0.8128 0.1489 0.2634; H 0.4435 0.7003 0.4589; H 0.3901 0.6141 0.4388; H 0.3469 0.7055 0.4287; H 0.7475 0.5450 0.4993; H 0.7036 0.6353 0.4730; H 0.7138 0.5695 0.4176; H 0.6749 0.4212 0.4772; H 0.6443 0.4416 0.3950; H 0.5798 0.4218 0.4292; H 0.6614 0.5202 0.5516; H 0.5654 0.5168 0.5090; H 0.6124 0.6069 0.5232; H 0.8533 0.8439 0.3585; H 0.9493 0.8570 0.3836; H 0.8892 0.9362 0.3512; H 0.8565 0.7348 0.2899; H 0.9524 0.7441 0.3140; H 0.8950 0.7434 0.2326; H 0.7718 0.8438 0.2429; H 0.8091 0.8588 0.1849; H 0.8058 0.9367 0.2343; H 0.0190 0.6014 0.4456; H 0.5000 0.7954 0.2500; H 0.7980 0.5675 0.2852; H 0.8076 0.6434 0.3399; H 0.7651 0.5552 0.3464; H 0.9052 0.6327 0.4525; H 0.9481 0.5418 0.4796; H 0.8528 0.5522 0.4578; H 0.3370 0.9354 0.3847; H 0.4327 0.9325 0.4024; H 0.3695 0.9415 0.3228; H 0.0876 0.7749 0.4339; H 0.1245 0.7689 0.3750; H 0.1839 0.7765 0.4559; H 0.6471 0.0770 0.5019; H 0.1053 0.6645 0.5112; H 0.7004 0.1617 0.5294; H 0.7030 0.0684 0.4184; H 0.7512 0.1562 0.4475; H 0.6930 0.1469 0.3663; H 0.3027 0.9357 0.1428; H 0.2658 0.8435 0.1114; H 0.3063 0.8579 0.1944; H 0.4433 0.7393 0.1559; H 0.3470 0.7321 0.1192; H 0.3896 0.7408 0.2020; H 0.3822 0.9318 0.0776; H 0.3444 0.8397 0.0471; H 0.4407 0.8515 0.0843"}, "gas": {"In(thd)3": {"search": "The learned potential OrbMol-v2 relaxed 32 shaken starts, with any groups turned, and no other isomer tried. DFT relaxed the shape that it has in the crystal's start, and the potential's lowest. They ended within 0.3 kJ/mol.", "ligand_atoms_at_bonding_distance": "In has 6 O", "dipole_D": 1.98, "structure_Å": "In -0.303 0.410 0.124; O -1.752 1.421 -1.093; O -1.947 -0.877 0.639; O -0.403 1.495 1.971; O 1.266 1.798 -0.362; O 0.186 -0.745 -1.642; O 1.057 -0.938 1.135; C -3.243 -0.439 -1.322; C 1.835 2.344 1.896; C 1.719 -2.326 -0.701; C -2.704 0.804 -1.705; C -2.872 -1.199 -0.198; C 0.637 1.992 2.547; C 2.092 2.254 0.516; C 0.986 -1.744 -1.752; C 1.723 -1.922 0.648; C -3.648 2.966 -2.500; C -2.049 1.650 -3.935; C -4.411 0.863 -3.631; C -4.155 -2.409 1.554; C -2.476 -3.621 0.120; C -4.680 -2.912 -0.847; C -0.784 3.032 4.306; C 1.676 2.838 4.746; C 0.262 0.768 4.663; C 3.135 3.790 -1.138; C 4.061 1.477 -0.766; C 4.417 3.268 0.954; C -0.325 -2.689 -3.639; C 2.036 -3.480 -3.342; C 1.599 -1.121 -4.072; C 1.588 -3.192 2.773; C 3.526 -1.643 2.334; C 3.374 -3.840 1.137; C -3.227 1.551 -2.942; C -3.567 -2.529 0.134; C 0.474 2.175 4.065; C 3.434 2.709 -0.080; C 1.094 -2.282 -3.190; C 2.564 -2.668 1.699; H -4.038 -0.838 -1.942; H 2.628 2.746 2.516; H 2.345 -3.173 -0.956; H -4.493 2.922 -1.793; H -3.966 3.551 -3.377; H -2.813 3.484 -2.010; H -2.357 2.226 -4.822; H -1.729 0.649 -4.267; H -1.189 2.150 -3.467; H -5.275 0.762 -2.956; H -4.143 -0.136 -4.010; H -4.730 1.468 -4.494; H -4.602 -3.370 1.855; H -4.942 -1.638 1.590; H -3.373 -2.140 2.276; H -2.916 -4.592 0.400; H -1.672 -3.375 0.828; H -2.033 -3.721 -0.885; H -5.124 -3.871 -0.536; H -4.297 -3.040 -1.872; H -5.486 -2.162 -0.865; H -0.656 4.045 3.891; H -0.968 3.125 5.388; H -1.663 2.574 3.835; H 1.871 3.844 4.344; H 1.470 2.943 5.822; H 2.592 2.235 4.642; H 0.086 0.847 5.748; H 1.150 0.134 4.503; H -0.602 0.275 4.197; H 4.070 4.090 -1.638; H 2.691 4.684 -0.672; H 2.435 3.409 -1.894; H 5.007 1.761 -1.253; H 3.379 1.066 -1.524; H 4.278 0.685 -0.030; H 5.346 3.570 0.446; H 4.683 2.516 1.714; H 4.013 4.155 1.466; H -0.308 -2.998 -4.697; H -0.697 -3.537 -3.041; H -1.025 -1.850 -3.523; H 2.050 -3.800 -4.396; H 1.706 -4.341 -2.739; H 3.069 -3.228 -3.058; H 1.641 -1.442 -5.125; H 2.612 -0.809 -3.768; H 0.932 -0.252 -3.990; H 2.150 -3.688 3.580; H 0.886 -3.925 2.342; H 1.003 -2.366 3.201; H 4.087 -2.115 3.156; H 2.970 -0.781 2.731; H 4.253 -1.275 1.592; H 3.945 -4.312 1.953; H 4.097 -3.511 0.373; H 2.725 -4.613 0.696"}}}, "run_times": ["r²SCAN single point on a molecule, to choose its spin, in VASP (97 atoms): 109 s on 32 vCPUs (AMD EPYC).", "rev-vdW-DF2 relaxation of a crystal and its cell in VASP (388 atoms): 5,066 s on 32 vCPUs (AMD EPYC).", "single points on a crystal, up to r²SCAN+rVV10, in VASP (388 atoms): 3,830 s on 32 vCPUs (AMD EPYC).", "single points in VASP, with no result as it passed its time limit: 54,004 s on 32 vCPUs (AMD EPYC).", "single points on a crystal, up to PBE0, in VASP (388 atoms): 34,467 s on 60 vCPUs (Intel Xeon).", "rev-vdW-DF2 single point on a molecule in its crystal's shape, in VASP, 2 runs (97 atoms): 208 to 216 s each on 32 vCPUs (AMD EPYC).", "a search of a molecule's shapes, with the learned potential OrbMol-v2 (97 atoms): 336 s on 8 vCPUs (Intel Xeon).", "rev-vdW-DF2 relaxation of a molecule in VASP, 2 runs (97 atoms): 1,226 to 2,104 s each on 32 vCPUs (AMD EPYC).", "single points on a molecule, up to r²SCAN+rVV10, in VASP (97 atoms): 741 s on 32 vCPUs (AMD EPYC).", "single points on a molecule, up to PBE0, in VASP (97 atoms): 1,420 s on 32 vCPUs (AMD EPYC)."]}